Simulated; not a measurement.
{"formula": "ScTiTaO6", "space_group": "P4_2nm", "property": "elastic stiffness", "method": {"name": "r²SCAN, from the stresses under strains of about 1% with the atoms relaxed, at 0 K", "program": "dft", "known_error": "In our tests of r²SCAN on semiconductors and insulators without moments, the bulk modulus was typically 6% from the measured one (167 crystals), and the shear modulus 4%, mostly too high (57)."}, "notes": ["The constants are the independent ones, in Voigt's notation, with x along a and y in the plane of a and b.", "The first three moduli are a polycrystal's, as Hill's means of Reuss's and Voigt's bounds, and they give the sound speeds and the Debye temperature. The hydrostatic bulk modulus is a single crystal's, in the limit of zero pressure. The minimum conductivity is Cahill's estimate of what vibrations alone would carry in the same solid fully disordered, at high temperature, and isn't the crystal's.", "An elastically stable crystal can still have unstable vibrations.", "The values leave out spin–orbit coupling.", "The remaining notes are on the crystal's structure and ground state.", "The gap in r²SCAN is typically 20 to 30% too narrow, by our tests."], "values": {"bulk_modulus_GPa": 209, "shear_modulus_GPa": 104, "young_modulus_GPa": 269, "poisson_ratio": 0.29, "elastically_stable": true, "elastic_constants_GPa": {"C11": 263, "C12": 173, "C13": 143, "C33": 480, "C44": 97.4, "C66": 215}, "density_g_per_cm3": 6.02, "hydrostatic_bulk_modulus_GPa": 204, "bulk_modulus_bounds_GPa": [204, 214], "shear_modulus_bounds_GPa": [90.6, 118], "universal_anisotropy_index": 1.6, "bulk_over_shear_modulus": 2.0, "young_moduli_along_x_y_z_GPa": [142, 142, 386], "linear_compressibilities_along_x_y_z_per_TPa": [2.0, 2.0, 0.89], "longitudinal_sound_speed_km_per_s": 7.61, "transverse_sound_speed_km_per_s": 4.17, "mean_sound_speed_km_per_s": 4.65, "debye_temperature_K": 616, "minimum_lattice_thermal_conductivity_W_per_m_K": 1.8}, "structure": {"cell": {"a": 4.706, "c": 9.213}, "sites": [["Sc", "2a", 0, 0, 0], ["Ti", "2a", 0, 0, 0.3316], ["Ta", "2a", 0, 0, 0.666], ["O", "4c", 0.1869, 0.1869, 0.4964], ["O", "4c", 0.1999, 0.1999, 0.175], ["O", "4c", 0.2024, 0.2024, 0.8216]], "relaxed_in": "r²SCAN", "starting_structure": "a calculated one from the Alexandria database"}, "ground_state": {"method": "r²SCAN", "program": "dft", "energy_above_hull_meV_per_atom": 28, "magnetic_order": "none"}, "run_times": {"this_property": ["r²SCAN relaxation in a fixed cell for the elastic constants, 5 runs (18 atoms, 100 k-points): from 13 s (4 steps) to 37 s (9 steps) on 16 vCPUs (AMD EPYC), summing to 2.0 min."]}}